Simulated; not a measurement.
{"formula": "Au2Al2SeS3", "space_group": "C2", "property": "refractive index and optical absorption", "method": {"name": "r²SCAN by independent particles, moved to HSE06's gap, without excitons, local fields, phonons or spin–orbit coupling", "program": "dft", "known_error": "In our tests on 54 crystals with direct gaps over 1.2 eV, it missed the refractive index measured below the gap by 3% on average, while Abbe numbers were about a quarter too high, and absorption near the edge was often only half the measured."}, "notes": ["If p, d or f levels of Au form a band edge, spin–orbit coupling mixes them, which can shrink the spread between polarisations.", "The onsets share the error of HSE06's gap. In our tests on 150 semiconductors to which it gave 1 to 4 eV, HSE06 missed the measured gap by 0.3 eV on average, and was up to about 1 eV too narrow in ionic ones.", "Coordinates of k are in the reciprocal axes of the conventional cell.", "The remaining notes are on the crystal's structure and ground state.", "The gap in r²SCAN is typically 20 to 30% too narrow, by our tests.", "With spin–orbit coupling a gap in r²SCAN is usually too narrow, so it needn't be nearer the real one than the gap without."], "caution": "Some of these results are doubtful; see the notes after them.", "values": {"refractive_index_at_long_wavelengths": 2.53, "electronic_permittivity": 6.42, "refractive_index_at_589_nm": 2.69, "refractive_index_at_589_nm_by_polarisation": {"at 51° from c": 2.65, "along b": 2.71, "at 21° from a": 2.72}, "birefringence_at_long_wavelengths": 0.061, "birefringence_at_589_nm": 0.073, "abbe_number": 12, "onset_of_direct_absorption_at_1_per_μm_eV": 3.17, "onset_above_band_gap_eV": 0.47, "onset_of_direct_absorption_at_10_per_μm_eV": 3.58, "direct_absorption_at_589_nm_per_μm": 0, "efficiency_of_an_ideal_solar_cell_0.5_μm_thick_by_direct_absorption_percent": 2.5}, "structure": {"cell": {"a": 11.872, "b": 5.815, "c": 5.837, "beta": 119.7}, "sites": [["Au", "4c", 0.1319, 0, 0.7208], ["Al", "4c", 0.1319, 0.4959, 0.3624], ["Se", "2a", 0, 0.2568, 0], ["S", "2b", 0, 0.6758, 0.5], ["S", "4c", 0.2709, 0.2901, 0.7336]], "relaxed_in": "r²SCAN", "starting_structure": "a calculated one from the Open Quantum Materials Database"}, "ground_state": {"method": "r²SCAN", "program": "dft", "energy_above_hull_meV_per_atom": 116, "magnetic_order": "none"}, "notes_on_the_results": {"notes": ["Every transition is moved up by 0.50 eV, which makes the least direct gap 3.15 eV, as in HSE06. The band gap in HSE06 is 2.70 eV, and without phonons nothing is absorbed between the two.", "The transition across r²SCAN's least direct gap, at a point near k = (0, 0.06, 0), is allowed: its Kane energy 2|p|²/m is 1.33 eV, as a mean over polarisations.", "Some polarisation reaches 1 per μm at 3.15 eV, and at 3.42 eV all of them do, a spread of 0.27 eV. The first polarisation lies at 3° from c and the last along b, 90° apart.", "Up to 10 eV, the mean ε₂, smoothed by 0.1 eV, has a peak of 9.0 at 5.5 eV.", "Sunlight (AM1.5G) offers 4.0 mA/cm² above the band gap of 2.70 eV, of which a film 500 nm thick on a mirror, with no reflection at its front, absorbs 1.1 by direct transitions. With only the radiative loss of a perfect absorber with that gap, a film's efficiency would be 2.5%. With so indirect a gap a real film also absorbs with a phonon's help, as silicon does, and could be far more efficient.", "Spin–orbit coupling, which is left out, narrows the least direct gap by 0.13 eV, and may move the onsets by as much.", "The remaining notes are on the crystal's structure and ground state.", "The crystal's relaxation moved far from the starting structure."]}, "run_times": {"this_property": ["HSE06 single point with band energies (8 atoms, 60 k-points, bands at 8 k-points): 12 s on 16 vCPUs (AMD EPYC).", "r²SCAN single point with independent-particle optics (8 atoms, 96 k-points, 48-point k-mesh for the optics, 73 bands, k·p interpolation between the k-points): 51 s on 4 vCPUs (Intel Xeon).", "r²SCAN single point with independent-particle optics (8 atoms, 96 k-points, 1 k-point for the optics, 16 empty bands): 32 s on 4 vCPUs (Intel Xeon).", "Together these used 8.7 vCPU-minutes."]}}